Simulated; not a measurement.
{"formula": "Na3La2CeTe6", "space_group": "C2/m", "property": "refractive index and optical absorption", "method": {"name": "r²SCAN+rVV10 by independent particles, moved to HSE06's gap, without excitons, local fields, phonons or spin–orbit coupling", "program": "dft", "known_error": "We have no test on magnets, and in our tests on 54 other crystals with direct gaps over 1.2 eV, it missed the refractive index measured below the gap by 3% on average."}, "notes": ["Spin–orbit coupling, which is left out, splits a partly filled f shell, and may change the gap and this spectrum markedly.", "The onsets share the error of HSE06's gap. We have no test on such magnets, and in our tests on 44 magnetic insulators of 3d metals HSE06 missed the measured gap by 0.7 eV on average.", "The remaining notes are on the crystal's structure and ground state.", "r²SCAN leaves the 4f electron of trivalent Ce at the Fermi level, which can make an insulator a metal. A partly filled 4f shell has several states in r²SCAN, and a calculation can end in one that is up to 0.1 eV per atom above the lowest.", "r²SCAN+rVV10 can choose the wrong magnetic order, or give one to a crystal that really has none."], "caution": "The crystal's structure or ground state is in some doubt; see the notes after the results.", "values": {"refractive_index_at_long_wavelengths": 2.41, "electronic_permittivity": 5.81, "refractive_index_at_589_nm": 2.58, "refractive_index_at_589_nm_by_polarisation": {"perpendicular to the ab plane": 2.47, "at 31° from a": 2.63, "at 31° from b": 2.63}, "birefringence_at_long_wavelengths": 0.117, "birefringence_at_589_nm": 0.155, "abbe_number": null, "onset_of_direct_absorption_at_1_per_μm_eV": 3.21, "onset_above_band_gap_eV": 1.16, "onset_of_direct_absorption_at_10_per_μm_eV": 3.71, "direct_absorption_at_589_nm_per_μm": 0, "efficiency_of_an_ideal_solar_cell_0.5_μm_thick_by_direct_absorption_percent": 4.5}, "structure": {"cell": {"a": 7.974, "b": 13.811, "c": 7.856, "beta": 109.78}, "sites": [["Na", "2a", 0, 0, 0], ["Na", "4g", 0, 0.333, 0], ["La", "4h", 0, 0.1666, 0.5], ["Ce", "2d", 0, 0.5, 0.5], ["Te", "4i", 0.2506, 0, 0.745], ["Te", "8j", 0.2472, 0.3345, 0.7452]], "relaxed_in": "r²SCAN+rVV10", "starting_structure": "a calculated one from the Alexandria database"}, "ground_state": {"method": "r²SCAN+rVV10", "program": "dft", "energy_above_hull_meV_per_atom": 0, "magnetic_order": "antiferromagnetic", "kind_of_order_is_decided_in_this_method": false}, "notes_on_the_results": {"notes": ["Every transition is moved up by 1.22 eV, which makes the least direct gap 2.25 eV, as in HSE06. The band gap in HSE06 is 2.05 eV, and without phonons nothing is absorbed between the two.", "The transition across r²SCAN+rVV10's least direct gap is forbidden or nearly so: its Kane energy 2|p|²/m is under 0.01 eV. The first transition at that point whose mean Kane energy is 1 eV or more lies 1.49 eV higher.", "Direct absorption that is under 1 per μm, but can still matter in a thick piece, begins at the least direct gap of 2.25 eV.", "Some polarisation reaches 1 per μm at 3.19 eV, and at 3.29 eV all of them do, a spread of 0.09 eV. The first polarisation lies at 45° from b and the last perpendicular to the ab plane, 82° apart.", "Up to 9 eV, the mean ε₂, smoothed by 0.1 eV, has peaks of 11 at 4.1 eV and 11 at 6.4 eV.", "The mean index rises by 0.1448 from 656 to 486 nm, for an Abbe number of 10.9, which doesn't count, since the crystal absorbs at or near those wavelengths.", "Sunlight (AM1.5G) offers 13.5 mA/cm² above the band gap of 2.05 eV, of which a film 500 nm thick on a mirror, with no reflection at its front, absorbs 2.9 by direct transitions. With only the radiative loss of a perfect absorber with that gap, a film's efficiency would be 4.5%. That is as uncertain as the absorption near the edge.", "The shift exceeds the gap that it corrects, so the strength of the absorption near the edge is uncertain. Where that absorption is strong, the index is uncertain too, even at long wavelengths. In a magnet one shift for all transitions is crude, and those within an ion's own shell, which colour many such crystals, are missing. If p, d or f levels of Te form a band edge, spin–orbit coupling mixes them, which can brighten a weak or forbidden transition, though not one that parity forbids, and can shrink the spread between polarisations. r²SCAN+rVV10 misplaces the f levels of La and Ce, so the transitions from or to them are unreliable.", "The remaining notes are on the crystal's structure and ground state.", "The magnetic order is undecided, since the lowest states are too close to rank with confidence. The spins lie 7.9 Å or more apart and hardly couple, so they would be paramagnetic at all but the lowest temperatures.", "Beside the open 4f shell of trivalent Ce, the gap in r²SCAN+rVV10 usually opens at the 4f levels, and one of this size was typically a third of HSE06's in our tests."]}, "run_times": {"this_property": ["HSE06 single point with band energies (24 atoms, 12 k-points, bands at 8 k-points, spin-polarised): 39 min on 32 vCPUs (Intel Xeon).", "r²SCAN+rVV10 single point with independent-particle optics, 2 runs (24 atoms, 48 k-points, spin-polarised): 4.1 min (1 k-point for the optics, 112 empty bands) and 2.9 h (211 empty bands, k·p interpolation between the k-points) on 16 vCPUs (Intel Xeon).", "Together these used 69 vCPU-hours."]}}